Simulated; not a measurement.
{"formula": "ScSi", "space_group": "Cmcm", "property": "relaxed structure and ground state", "method": {"name": "PBE", "program": "VASP 6.6.1", "in_general": "The crystal is relaxed with density functional theory in VASP, a plane-wave PAW code, using PBE, a GGA functional, with spin. DFT starts from a learned potential's guess (PET-MAD or PET-OMat) where that lies near the starting structure, and from the starting structure too where the guess goes far. A few collinear magnetic orders are tried wherever a moment survives, and the relaxation keeps the starting symmetry unless such an order lowers it. All this is at 0 K, for perfectly ordered crystals, without zero-point energy, spin–orbit coupling, a Hubbard U or long-range dispersion forces. VASP gives the energies, forces and stresses, and our own optimiser moves the atoms and the cell, with the stress corrected for the finite cutoff."}, "structure": {"cell": {"a": 3.994, "b": 9.909, "c": 3.668}, "sites": [["Sc", "4c", 0, 0.139, 0.25], ["Si", "4c", 0, 0.4188, 0.25]], "relaxed_in": "PBE", "starting_structure": "a calculated one from the Materials Project", "before_relaxation": {"space_group": "Cmcm", "cell": {"a": 3.994, "b": 9.907, "c": 3.667}, "sites": [["Sc", "4c", 0, 0.1392, 0.25], ["Si", "4c", 0, 0.4194, 0.25]]}}, "values": {"volume_Å3_per_atom": 18.15, "density_g_per_cm3": 3.34, "formation_energy_eV_per_atom": -0.84, "band_gap_eV": 0.0, "magnetic_order": "none"}, "notes_on_the_results": {"notes": ["Relaxed ScSi: space group Cmcm, 4 atoms in the primitive cell, 18.15 Å³ per atom, 3.34 g/cm³", "Neighbours: Sc has 7 Si (5 at 2.77 and 2 at 2.96 Å) and 8 Sc (2 at 3.31, 4 at 3.49 and 2 at 3.67 Å). Si has 2 Si at 2.44 Å (97° apart) and 7 Sc (5 at 2.77 and 2 at 2.96 Å).", "Formation energy: −0.840 eV per atom, from hcp Sc (space group P6_3/mmc) and Si (space group Fd-3m).", "Magnetism: no moments. No lower state came from starting with parallel spins.", "Band gap (PBE): none, so it is a metal. The density of states at the Fermi level, averaged over about 0.1 eV, is 0.54 per eV per atom."]}, "run_times": {"this_calculation": ["VASP, PBE single point, 3 runs (4 atoms, light settings): from 16 s (75 k-points, spin-polarised) to 30 s (336 k-points, spin-polarised) on 16 vCPUs (AMD EPYC), summing to 62 s.", "The learned potential PET-OMat, finite-difference Hessian to precondition DFT's relaxation, 2 runs (4 atoms): 10 to 11 s each on 4 vCPUs (AMD EPYC).", "VASP, PBE relaxation, 2 runs (4 atoms, 2 steps): 24 s (256 k-points) and 53 s (1,600 k-points) on 16 vCPUs (Intel Xeon).", "VASP, PBE single point with band energies (4 atoms, 560 k-points, bands at 256 k-points): 28 s on 16 vCPUs (Intel Xeon).", "Together these used 46 vCPU-minutes."]}}